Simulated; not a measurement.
{"formula": "C16H8N6", "space_group": "P2_1/c", "property": "effective masses", "method": {"name": "r²SCAN+rVV10 without spin–orbit coupling or phonons, as the bare bands' conductivity masses, averaged over each edge's carriers at 300 K", "program": "The DFT code and BoltzTraP2 26.3.1"}, "notes": ["A carrier's mass is the harmonic mean over directions.", "The distance to the next band is the least at one k-point, among the states within 0.1 eV of the edge.", "A density-of-states mass gives the effective density of states at 300 K, and can lie under the conductivity mass where a band isn't parabolic.", "Values are capped at 50 mₑ. A heavier mass is only rough, and the interpolation's noise can make it far too light.", "Coordinates of k are in the reciprocal axes of the conventional cell."], "caution": "Some of these results are doubtful; see the notes after them.", "values": {"electron_mass_mₑ": 5.4, "electron_masses_by_direction_mₑ": {"normal to the bc plane": 2.0, "along b": 37, "along c": 49}, "electron_density_of_states_mass_mₑ": 6.2, "effective_density_of_conduction_states_at_300_K_per_cm3": 3.9e+20, "conduction_bottom_at": "zone-boundary point k = (0.5, 0, 0)", "distance_to_the_next_conduction_band_eV": 0.0, "hole_mass_mₑ": "over 50", "hole_masses_by_direction_mₑ": {"at 25° from [101]": 34, "along b": "over 50", "at 18° from [10−1]": "over 50"}, "hole_density_of_states_mass_mₑ": 19, "effective_density_of_valence_states_at_300_K_per_cm3": 2.1e+21, "valence_top_at": "Γ", "distance_to_the_next_valence_band_eV": 0.0}, "structure": {"cell": {"a": 4.748, "b": 12.051, "c": 11.137, "beta": 91.67}, "sites": [["C", "4e", 0.0161, 0.1709, 0.165], ["C", "4e", 0.0474, 0.1486, 0.509], ["C", "4e", 0.1338, 0.7351, 0.0183], ["C", "4e", 0.149, 0.6739, 0.4411], ["C", "4e", 0.1931, 0.2415, 0.6946], ["C", "4e", 0.21, 0.1511, 0.616], ["C", "4e", 0.3349, 0.581, 0.4726], ["C", "4e", 0.3918, 0.0605, 0.6441], ["H", "4e", 0.0057, 0.0996, 0.2237], ["H", "4e", 0.0689, 0.0798, 0.4477], ["H", "4e", 0.2611, 0.7331, 0.1004], ["H", "4e", 0.3166, 0.2419, 0.7779], ["N", "4e", 0.2858, 0.0173, 0.919], ["N", "4e", 0.4643, 0.0147, 0.3335], ["N", "4e", 0.4546, 0.0995, 0.9466]], "relaxed_in": "r²SCAN+rVV10", "starting_structure": "a measured one from the Crystallography Open Database"}, "ground_state": {"method": "r²SCAN+rVV10", "program": "dft", "energy_above_hull_meV_per_atom": 347, "magnetic_order": "none"}, "notes_on_the_results": {"notes": ["The valence band comes within 0.02 eV of its top at the zone-boundary point k = (0.5, 0, 0) too.", "Holes, whose edge lies at Γ: 33.8 mₑ at 25° from [101], 52 along b and 190 at 18° from [10−1], with a harmonic mean of 56. Their band comes within 0.02 eV of that edge at the zone-boundary point k = (0.5, 0, 0), where the gap counts as direct. Their density-of-states mass, with all bands and valleys, is 19.3 mₑ. At the edge's own wavevector, the next band lies 0.05 eV lower. Among the states within 0.1 eV of the edge, that vertical distance falls to zero.", "HSE06 puts the conduction bottom at Γ, so the electrons' masses may differ from these.", "The gap of these bands, 1.67 eV, is well under HSE06's with spin–orbit coupling, 3.02, so their edges may be other states than the real ones, or have other shapes.", "The remaining notes are on the crystal's structure and ground state.", "Its volume ends 7% smaller than in the measured structure from which it began. The calculation leaves out thermal and zero-point expansion.", "In our tests on crystals of molecules, so narrow a gap in r²SCAN+rVV10 was typically 25 to 40% narrower than HSE06's, which may itself be too narrow."], "on_the_method": {"known_error": "We have no test on crystals of molecules or on bands as narrow as its electrons' and holes', whose masses depend strongly on the functional, and whose real carriers often hop as small polarons."}}, "run_times": {"this_property": ["r²SCAN+rVV10 single point with band energies, 5 runs (60 atoms, 20 k-points): from 10 s (bands at 32 k-points) to 1.9 min (bands at 320 k-points) on 16 vCPUs, summing to 4.1 min.", "BoltzTraP2, band interpolation and Boltzmann transport (60 atoms, 6 bands, 195 irreducible k-points): 3 s on 4 vCPUs (AMD EPYC).", "Together these used 66 vCPU-minutes."]}}